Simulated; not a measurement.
{"material": "P6₃/mmc Sm(0001) on P4₂/mnm MoO₂(100)", "family": "joints between two conductors", "design": {"substrate": "MoO2 P4_2/mnm", "film": "Sm", "fit": 1}, "method": "One abrupt interface between two stoichiometric slabs in vacuum, at 0 K, with the film strained to the substrate. Indices are on the axes of each space group's standard setting. Each crystal was relaxed beforehand in r²SCAN+rVV10 in VASP. The learned potential PET-MAD ranked its faces and endings, and with D3 chose the arrangement, and but for magnetic metals and some other magnets set the film's thinning and inner displacements and each slab's far face, which DFT holds as they are. r²SCAN+rVV10 in our DFT code (PAW, 480 eV, dipole correction) relaxed up to 6 Å on each side of the interface, and the same atoms of each slab alone, for up to three pairs of endings. The values are those of the pair with the highest work of separation less the cost of its two cuts, which is the potential's less what the bare slabs gain in DFT.", "check_against_measurements": {"summary": "The works were compared with published values for 30 pairs. The 6 pairs of solid elements, whose values rest on estimated surface energies, were 0.27 J/m² off (root mean square), but the 24 of a metal on a carbide, nitride or boride, mostly measured as liquid drops and then raised by 28% (the median by which the solid metals' calculated surface energies exceed their liquids' measured surface tensions), were 1.3 J/m² too high on average, and their differences hardly beat predicting none (1.15 against 1.26 J/m²). The work functions of 41 faces, nearly all of elements, were 0.31 eV off, and 0.11 eV too low on average. Works between other compounds, and the distance, are unchecked. About a fifth of the library was added after this comparison: most of its magnets, ordered alloys and semimetals, every crystal of over 24 atoms, and those with Pr, Nd or a noble gas.", "properties": {"work of separation": {"bar": "missed, with an error in a change of 1.18 J/m², against a bar of 0.45 and 1.44 for predicting no change", "least_change_taken_as_resolved": "1.45 J/m²"}, "contact potential": {"bar": "missed, with an error in a change of 0.41 eV, against a bar of 0.30 and 0.82 for predicting no change", "least_change_taken_as_resolved": "0.45 eV"}}}, "known_limit": "Where our DFT code holds a lanthanide's 4f shell in the core, it uses pslibrary's PAW files with an added f projector. That projector was set by agreement with VASP, so a repeat in VASP isn't wholly independent.", "warnings": ["MoO₂ is taken to have no magnetic order, and so has no spin here, whether or not r²SCAN would give it a moment.", "The 4f electrons of Sm are held in the core, as for a trivalent atom, by pslibrary's PAW files with an added f projector that was set by agreement with VASP.", "Nothing tests how far the two crystals would react in time, or whether this interface could be grown. Other faces, endings or oxygen contents can give very different values."], "caution": "Some of these results are doubtful; see the notes after them.", "substrate": {"formula": "MoO2", "space_group": "P4_2/mnm", "lattice_lengths_A": [4.912, 4.912, 2.706], "face": "(100)", "cells_in_the_ending": 1, "outer_planes_before_relaxing": "O, Mo at 1.1 Å, O at 2.1 Å, O at 2.5 Å", "on_the_relaxed_bare_face": "each element's outermost atom lies at a depth of 0.0 Å for O and 1.3 Å for Mo", "bare_work_function_eV": 6.27}, "film": {"formula": "Sm", "space_group": "P6_3/mmc", "lattice_lengths_A": [3.631, 3.631, 11.685], "face": "(0001)", "cells_in_the_ending": 1, "outer_planes_before_relaxing": "Sm, Sm at 2.9 Å", "note": "The lattice lengths are the unstrained crystal's, and the bare levels the strained film's.", "bare_work_function_eV": 3.38}, "fit": "7 cells of Sm(0001) on 6 of MoO₂(100), with [1-540] along [01-3], in 79.7 Å² and 118 atoms; the film is strained by +2.2% and −2.4% in the plane and +0.1% along its normal", "values": {"work_of_separation_J_per_m2": 3.41, "shortest_distance_across_A": 2.18, "contact_potential_eV": -2.89}, "standard_errors": {}, "definitions": {"work_of_separation_J_per_m2": "The energy to part the interface into two relaxed slabs, with the film still strained.", "shortest_distance_across_A": "The shortest distance between an atom of the substrate and one of the film.", "contact_potential_eV": "The film's work function less the substrate's, on the bare faces that join."}, "search": ["the learned potential PET-MAD, with D3's dispersion, relaxed 32 placings, and has a work of separation of 3.45 J/m² for this one", "MoO₂ ends, before relaxing and in one cell of its face, in O, Mo at 1.1 Å, O at 2.1 Å, O at 2.5 Å", "Sm ends, before relaxing and in one cell of its face, in Sm, Sm at 2.9 Å", "the potential has no spin, and was given Y in place of Sm"], "other_endings": [], "bonding": "shortest distance across 2.18 Å (Sm–O, the film's atom first); contacts within 1.17 times their covalent radii and 0.7 Å of both atoms' shortest: Sm–O 23.8 per nm² at 2.18–2.62 Å, Sm–Mo 2.5 per nm² at 2.93–2.94 Å", "structure": {"cell_A": [[8.117, 4.912, 0.0], [-8.117, 4.912, 0.0], [0.0, 0.0, 35.84]], "symbols": "O Mo O O Mo O O Mo O O Mo O O Mo O O Mo O O Mo O O Mo O O Mo O O Mo O O Mo O O Mo O O Mo O O Mo O O Mo O O Mo O O Mo O O Mo O O Mo O O Mo O O Mo O O Mo O O Mo O O Mo O O Mo O O Mo O O Mo O O Mo O O Mo O O Mo O Sm Sm Sm Sm Sm Sm Sm Sm Sm Sm Sm Sm Sm Sm Sm Sm Sm Sm Sm Sm Sm Sm Sm Sm Sm Sm Sm Sm", "substrate_atoms": 90, "positions_from_the_learned_potential_A": [[-4.06, 5.08, 6.77], [-5.42, 4.93, 8.11], [4.06, 3.78, 8.98], [-5.41, 6.31, 9.35], [-4.06, 7.35, 10.53], [2.7, 3.53, 11.53], [-4.06, 5.98, 11.85], [-5.41, 4.91, 12.94], [4.03, 3.84, 14.06], [-5.38, 6.25, 14.33], [3.95, 2.45, 15.43], [2.72, 3.47, 16.63], [-4.02, 6.14, 17.29], [-5.57, 4.75, 17.63], [4.3, 3.86, 19.2], [-1.36, 5.08, 6.77], [-2.71, 4.93, 8.11], [-1.35, 8.69, 8.98], [-2.71, 6.31, 9.35], [-1.35, 7.35, 10.53], [5.41, 3.53, 11.53], [-1.35, 5.98, 11.85], [-2.71, 4.91, 12.94], [-1.34, 8.77, 14.01], [-2.73, 6.33, 14.42], [-1.24, 7.39, 15.36], [5.42, 3.44, 16.51], [-1.26, 5.94, 16.71], [-2.45, 4.94, 17.93], [-0.08, 8.1, 19.58], [-6.77, 5.08, 6.77], [-0.0, 0.02, 8.11], [1.35, 3.78, 8.98], [0.0, 1.4, 9.35], [1.35, 2.44, 10.53], [-0.0, 3.53, 11.53], [1.35, 1.07, 11.85], [0.0, 0.0, 12.94], [1.38, 3.87, 14.03], [0.01, 1.45, 14.36], [1.5, 2.47, 15.37], [-0.0, 3.37, 16.44], [1.32, 1.01, 16.73], [0.13, 9.74, 17.91], [1.25, 4.77, 19.31], [1.35, 5.08, 6.77], [-0.0, 4.93, 8.11], [1.35, 8.69, 8.98], [0.0, 6.31, 9.35], [1.35, 7.35, 10.53], [-0.0, 8.44, 11.53], [1.35, 5.98, 11.85], [0.0, 4.91, 12.94], [1.32, 8.76, 14.01], [-0.02, 6.28, 14.27], [1.2, 7.36, 15.34], [-0.03, 8.41, 16.56], [1.39, 5.97, 16.83], [0.02, 4.8, 17.66], [-6.34, 5.97, 19.29], [4.05, 5.08, 6.77], [2.7, 4.93, 8.11], [-4.06, 3.78, 8.98], [2.71, 6.31, 9.35], [4.06, 7.35, 10.53], [-5.41, 3.53, 11.53], [4.06, 5.98, 11.85], [2.71, 4.91, 12.94], [-4.03, 3.85, 13.98], [2.7, 6.37, 14.37], [-3.91, 2.5, 15.33], [-5.42, 3.41, 16.36], [4.11, 6.07, 16.78], [2.86, 4.99, 17.81], [-4.25, 4.26, 19.14], [6.76, 5.08, 6.77], [5.41, 4.93, 8.11], [-1.35, 3.78, 8.98], [5.41, 6.31, 9.35], [-1.35, 2.44, 10.53], [-2.71, 3.53, 11.53], [-1.35, 1.07, 11.85], [5.41, 4.91, 12.94], [-1.38, 3.85, 14.02], [5.42, 6.26, 14.29], [-1.46, 2.44, 15.38], [-2.7, 3.53, 16.56], [-1.34, 1.02, 16.88], [5.36, 4.9, 17.71], [-1.14, 3.66, 19.08], [-0.91, 3.83, 29.07], [-0.56, 5.9, 26.29], [-2.59, 5.21, 23.22], [-0.53, 6.0, 20.3], [-4.39, 4.53, 29.07], [-4.04, 6.6, 26.29], [-6.05, 5.94, 23.34], [-4.17, 6.66, 19.67], [4.88, 5.93, 29.07], [-2.88, 3.09, 26.29], [3.31, 7.28, 23.37], [-2.9, 2.94, 20.21], [0.25, 0.32, 29.07], [0.6, 2.39, 26.29], [-1.39, 1.63, 23.29], [0.49, 2.56, 20.11], [1.41, 6.64, 29.07], [1.75, 8.7, 26.29], [-0.15, 7.93, 23.47], [-6.28, 3.88, 20.36], [2.57, 3.13, 29.07], [2.91, 5.2, 26.29], [0.87, 4.44, 23.46], [2.98, 5.06, 20.72], [-2.07, 7.34, 29.07], [6.39, 4.49, 26.29], [4.44, 3.69, 23.49], [6.36, 4.3, 20.5]], "relaxed_positions_A": [[-4.06, 5.08, 6.77], [-5.42, 4.93, 8.11], [4.06, 3.78, 8.98], [-5.41, 6.31, 9.35], [-4.06, 7.35, 10.53], [2.7, 3.53, 11.53], [-4.06, 5.98, 11.85], [-5.41, 4.91, 12.94], [4.03, 3.85, 14.06], [-5.4, 6.26, 14.35], [3.93, 2.47, 15.46], [2.7, 3.56, 16.66], [-3.99, 6.11, 17.13], [-5.56, 4.72, 17.64], [4.22, 3.8, 19.13], [-1.36, 5.08, 6.77], [-2.71, 4.93, 8.11], [-1.35, 8.69, 8.98], [-2.71, 6.31, 9.35], [-1.35, 7.35, 10.53], [5.41, 3.53, 11.53], [-1.35, 5.98, 11.85], [-2.71, 4.91, 12.94], [-1.34, 8.79, 14.0], [-2.74, 6.36, 14.4], [-1.23, 7.41, 15.33], [5.44, 3.4, 16.5], [-1.24, 5.96, 16.65], [-2.4, 4.98, 17.83], [-0.08, 8.07, 19.59], [-6.77, 5.08, 6.77], [-0.0, 0.02, 8.11], [1.35, 3.78, 8.98], [0.0, 1.4, 9.35], [1.35, 2.44, 10.53], [-0.0, 3.53, 11.53], [1.35, 1.07, 11.85], [0.0, 0.0, 12.94], [1.37, 3.87, 14.04], [0.02, 1.44, 14.38], [1.5, 2.47, 15.43], [-0.04, 3.34, 16.49], [1.31, 1.09, 16.85], [0.39, 9.46, 18.05], [1.33, 4.36, 19.18], [1.35, 5.08, 6.77], [-0.0, 4.93, 8.11], [1.35, 8.69, 8.98], [0.0, 6.31, 9.35], [1.35, 7.35, 10.53], [-0.0, 8.44, 11.53], [1.35, 5.98, 11.85], [0.0, 4.91, 12.94], [1.32, 8.74, 13.98], [-0.02, 6.29, 14.25], [1.21, 7.35, 15.34], [-0.03, 8.42, 16.54], [1.39, 6.04, 16.92], [-0.01, 4.85, 17.66], [-6.29, 5.69, 19.51], [4.05, 5.08, 6.77], [2.7, 4.93, 8.11], [-4.06, 3.78, 8.98], [2.71, 6.31, 9.35], [4.06, 7.35, 10.53], [-5.41, 3.53, 11.53], [4.06, 5.98, 11.85], [2.71, 4.91, 12.94], [-4.03, 3.85, 13.96], [2.7, 6.35, 14.37], [-3.9, 2.5, 15.32], [-5.41, 3.48, 16.26], [4.11, 6.18, 16.85], [2.96, 5.1, 17.94], [-4.14, 4.21, 19.02], [6.76, 5.08, 6.77], [5.41, 4.93, 8.11], [-1.35, 3.78, 8.98], [5.41, 6.31, 9.35], [-1.35, 2.44, 10.53], [-2.71, 3.53, 11.53], [-1.35, 1.07, 11.85], [5.41, 4.91, 12.94], [-1.37, 3.86, 14.02], [5.42, 6.27, 14.27], [-1.47, 2.42, 15.41], [-2.73, 3.56, 16.52], [-1.47, 1.07, 16.81], [5.34, 4.92, 17.68], [-1.21, 3.75, 19.05], [-0.94, 3.68, 29.14], [-0.59, 5.75, 26.36], [-2.7, 5.01, 23.28], [-0.53, 5.75, 20.4], [-4.42, 4.38, 29.14], [-4.07, 6.45, 26.36], [-6.13, 5.76, 23.45], [-4.15, 6.57, 19.71], [4.86, 5.79, 29.14], [-2.91, 2.94, 26.36], [3.26, 7.11, 23.52], [-2.91, 2.69, 20.14], [0.22, 0.17, 29.14], [0.57, 2.24, 26.36], [-1.46, 1.47, 23.32], [0.45, 2.38, 20.03], [1.38, 6.49, 29.14], [1.73, 8.56, 26.36], [-0.2, 7.73, 23.56], [-6.14, 3.54, 20.44], [2.54, 2.98, 29.14], [2.89, 5.05, 26.36], [0.76, 4.25, 23.5], [2.9, 4.92, 20.88], [-2.1, 7.19, 29.14], [6.37, 4.35, 26.36], [4.41, 3.49, 23.54], [6.3, 4.19, 20.52]], "largest_force_eV_per_A": 0.073}, "notes_on_the_results": {"warnings": ["The joined cell has rearranged, moving an atom of O in MoO₂ by 2.0 Å, and another search could end elsewhere.", "The crystals have begun to react or mix, and the values include that. These atoms have lost at least half of their shortest bonds to their own crystal, and are bonded to the other: 1 O of MoO₂ (from Mo to Sm)."]}, "run_times": ["structure search with the learned potential PET-MAD and D3 (118 atoms): 347 s on 16 vCPUs (AMD EPYC).", "r²SCAN+rVV10 relaxation of a slab in our DFT code, 2 runs (90 to 118 atoms): 223 to 881 s each on 16 vCPUs (Intel Xeon).", "r²SCAN+rVV10 single point of a slab in our DFT code, 2 runs (90 to 118 atoms): 148 to 282 s each on 16 vCPUs (Intel Xeon).", "r²SCAN+rVV10 relaxation of a slab in our DFT code (28 atoms): 92 s on 16 vCPUs (Intel Xeon).", "r²SCAN+rVV10 single point of a slab in our DFT code (28 atoms): 118 s on 16 vCPUs (Intel Xeon)."]}